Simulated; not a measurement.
{"formula": "Pd2ZnBi", "space_group": "P4/mmm", "property": "relaxed structure and formation energy", "method": {"name": "r²SCAN", "program": "dft", "known_error": "On compounds other than oxides and halides in our tests, it missed measured formation enthalpies by 0.06 eV per atom and volumes by 1.6% on average. Its competing phases and elements may have used any of our builds. Put on one zero, their energies agreed within 0.13 meV per atom in nine of ten, but about one magnetic run in fifty ended in another state."}, "notes": ["A learned potential took the relaxation's first steps, and DFT finished it. No distortion of lower symmetry was looked for, except any that an order of spins or orbitals brings, so the crystal may be unstable against one.", "The values with spin–orbit coupling rest on a further run, with no atom moved. All the others leave it out. In our tests on four compounds of Pb, formation energies lay 0.12 eV per atom below measured enthalpies on average without the coupling, and 0.03 below with it.", "The hull is built from a list of measured and predicted phases of these elements, in the same method. Most of those were relaxed by a learned potential and then loosely by DFT, which in a few left the potential's cell as it was.", "In our tests the cohesive energies of 22 transition metals missed by 0.4 eV per atom on average, and a compound carries its elements' errors in proportion.", "Without spin–orbit coupling, which lowers free atoms of Tl, Pb, Bi and Po, the cohesive energy is too high.", "The states at the Fermi level are averaged over about 0.1 eV.", "The formation energy is relative to fcc Pd (ferromagnetic in r²SCAN, unlike the real metal; the moments lower that metal by about 10 meV per Pd atom), hcp Zn and rhombohedral Bi.", "Our list of phases has no other structure of this formula, so none was compared."], "structure": {"cell": {"a": 3.179, "c": 6.975}, "sites": [["Pd", "2g", 0, 0, 0.2023], ["Zn", "1c", 0.5, 0.5, 0], ["Bi", "1d", 0.5, 0.5, 0.5]], "relaxed_in": "r²SCAN", "before_relaxation": {"source": "a calculated one from the Alexandria database", "space_group": "P4/mmm", "cell": {"a": 3.224, "c": 6.972}, "sites": [["Pd", "2g", 0, 0, 0.2054], ["Zn", "1c", 0.5, 0.5, 0], ["Bi", "1d", 0.5, 0.5, 0.5]]}}, "values": {"formation_energy_eV_per_atom": -0.313, "energy_above_hull_meV_per_atom": 134, "cohesive_energy_eV_per_atom": 3.3, "band_gap_eV": 0.0, "states_at_fermi_level_per_eV_per_atom": 0.35, "unenhanced_sommerfeld_coefficient_mJ_per_K2_per_mol_of_atoms": 0.84, "density_g_per_cm3": 11.48, "volume_Å3_per_atom": 17.62, "magnetic_order": "none", "formation_energy_with_spin_orbit_eV_per_atom": -0.274, "band_gap_with_spin_orbit_eV": 0.0, "states_at_fermi_level_with_spin_orbit_per_eV_per_atom": 0.38, "dimensions_of_bonding": 3, "is_polar": false, "nearest_neighbours_Å": {"Pd–Zn": 2.65, "Pd–Bi": 3.06}, "neighbours": {"Pd": "4 Zn at 2.65 Å, 5 Pd (1 at 2.82 and 4 at 3.18 Å) and 4 Bi at 3.06 Å", "Zn": "8 Pd at 2.65 Å [cube]", "Bi": "8 Pd at 3.06 Å and 4 Bi at 3.18 Å"}, "shortest_distances_of_other_pairs_Å": {"Zn–Zn": 3.18, "Zn–Bi": 3.49}, "lowest_mixture_of_other_formulas": [{"formula": "PdBi", "space_group": "P6_3/mmc", "share_of_atoms": 0.5, "formation_energy_eV_per_atom": -0.298, "structure_is_from": "the Materials Project"}, {"formula": "PdZn", "space_group": "P4/mmm", "share_of_atoms": 0.5, "formation_energy_eV_per_atom": -0.596, "structure_is_from": "the Materials Project"}], "energy_above_that_mixture_meV_per_atom": 134}, "notes_on_the_results": {"notes": ["No lower state came from starting with parallel spins."]}, "run_times": {"relaxation_and_ground_state": ["The learned potential PET-MAD, first guess at the structure, which DFT may not use (4 atoms): 10 s on 4 vCPUs (Intel Xeon).", "r²SCAN single point, 4 runs (4 atoms): from 8 s (432 k-points, light settings) to 13 s (432 k-points, spin-polarised, light settings) on 4 vCPUs (Intel Xeon), summing to 42 s.", "r²SCAN relaxation (4 atoms, 576 k-points, 5 steps): 20 s on 4 vCPUs (Intel Xeon).", "r²SCAN relaxation (4 atoms, 3,072 k-points, 5 steps): 7 s on 16 vCPUs (AMD EPYC).", "r²SCAN single point with band energies (4 atoms, 576 k-points, bands at 288 k-points): 19 s on 4 vCPUs (Intel Xeon).", "r²SCAN single point with density of states (4 atoms, 2,000 k-points): 23 s on 4 vCPUs (Intel Xeon).", "r²SCAN+SOC single point with density of states (4 atoms, 2,000 k-points): 27 s on 16 vCPUs (Intel Xeon).", "Together these used 17 vCPU-minutes."]}}